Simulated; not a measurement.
{"formula": "VW5Mo2", "space_group": "I4/mmm", "property": "relaxed structure and formation energy", "method": {"name": "r²SCAN", "program": "dft", "known_error": "On alloys and other crystals with few anions or none in our tests, it missed measured formation enthalpies by 0.05 eV per atom and volumes by 1.5% on average. Its competing phases and elements may have used any of our builds. Put on one zero, their energies agreed within 0.13 meV per atom in nine of ten, but about one magnetic run in fifty ended in another state."}, "notes": ["A learned potential took the relaxation's first steps, and DFT finished it. No distortion of lower symmetry was looked for, except any that an order of spins or orbitals brings, so the crystal may be unstable against one.", "The values with spin–orbit coupling rest on a further run, with no atom moved. All the others leave it out.", "The hull is built from a list of measured and predicted phases of these elements, in the same method. Most of those were relaxed by a learned potential and then loosely by DFT, which in a few left the potential's cell as it was.", "In our tests the cohesive energies of 22 transition metals missed by 0.4 eV per atom on average, and a compound carries its elements' errors in proportion.", "The states at the Fermi level are averaged over about 0.1 eV.", "A label such as W1 counts that element's sites, in the structure's order.", "The formation energy is relative to bcc V, bcc W and bcc Mo.", "Our list of phases has no other structure of this formula, so none was compared."], "structure": {"cell": {"a": 6.281, "c": 6.281}, "sites": [["V", "2a", 0, 0, 0], ["W", "2b", 0, 0, 0.5], ["W", "8f", 0.25, 0.25, 0.25], ["Mo", "4c", 0, 0.5, 0]], "relaxed_in": "r²SCAN", "before_relaxation": {"source": "a calculated one from the Alexandria database", "space_group": "I4/mmm", "cell": {"a": 6.315, "c": 6.327}, "sites": [["V", "2a", 0, 0, 0], ["W", "2b", 0, 0, 0.5], ["W", "8f", 0.25, 0.25, 0.25], ["Mo", "4c", 0, 0.5, 0]]}}, "values": {"formation_energy_eV_per_atom": -0.049, "energy_above_hull_meV_per_atom": 11, "cohesive_energy_eV_per_atom": 7.02, "band_gap_eV": 0.0, "states_at_fermi_level_per_eV_per_atom": 0.43, "unenhanced_sommerfeld_coefficient_mJ_per_K2_per_mol_of_atoms": 1.01, "density_g_per_cm3": 15.58, "volume_Å3_per_atom": 15.49, "magnetic_order": "none", "formation_energy_with_spin_orbit_eV_per_atom": -0.042, "band_gap_with_spin_orbit_eV": 0.0, "states_at_fermi_level_with_spin_orbit_per_eV_per_atom": 0.41, "dimensions_of_bonding": 3, "is_polar": false, "nearest_neighbours_Å": {"V–W": 2.72, "W–Mo": 2.72, "W–W": 2.72}, "neighbours": {"V": "10 W (8 at 2.72 and 2 at 3.14 Å) and 4 Mo at 3.14 Å", "W1": "8 W at 2.72 Å, 4 Mo at 3.14 Å and 2 V at 3.14 Å", "W2": "2 V at 2.72 Å, 8 W (2 at 2.72 and 6 at 3.14 Å) and 4 Mo at 2.72 Å", "Mo": "10 W (8 at 2.72 and 2 at 3.14 Å), 2 V at 3.14 Å and 2 Mo at 3.14 Å"}, "lowest_mixture_of_other_formulas": [{"formula": "VW7", "space_group": "P4/mmm", "share_of_atoms": 0.483, "formation_energy_eV_per_atom": -0.056, "structure_is_from": "OQMD"}, {"formula": "VW5Mo6", "space_group": "Immm", "share_of_atoms": 0.362, "formation_energy_eV_per_atom": -0.048, "structure_is_from": "Alexandria"}, {"formula": "V2W3Mo4", "space_group": "P-3m1", "share_of_atoms": 0.155, "formation_energy_eV_per_atom": -0.103, "structure_is_by_analogy": true}], "energy_above_that_mixture_meV_per_atom": 11}, "notes_on_the_results": {"notes": ["The relaxed crystal is itself among the listed phases, one from Alexandria.", "No lower state came from starting with parallel or opposed spins."]}, "run_times": {"relaxation_and_ground_state": ["The learned potential PET-OMat, first guess at the structure, which DFT may not use (8 atoms): 16 s on 4 vCPUs (Intel Xeon).", "r²SCAN single point, 7 runs: from 7 s (8 atoms, 256 k-points, light settings) to 25 s (16 atoms, 128 k-points, spin-polarised, light settings) on 4 vCPUs (AMD EPYC), summing to 87 s.", "r²SCAN single point, 2 runs (16 atoms, 128 k-points, spin-polarised, light settings): 12 to 15 s each on 16 vCPUs (AMD EPYC).", "r²SCAN relaxation (8 atoms, 7×7×7 k-mesh, 4 steps): 13 s on 4 vCPUs (AMD EPYC).", "r²SCAN single point with band energies (8 atoms, 7×7×7 k-mesh, bands at 163 k-points): 15 s on 4 vCPUs (AMD EPYC).", "r²SCAN single point with density of states (8 atoms, 6×6×6 k-mesh, 12×12×12 k-mesh for the density of states): 18 s on 4 vCPUs (AMD EPYC).", "r²SCAN+SOC single point with density of states (8 atoms, 6×6×6 k-mesh, 12×12×12 k-mesh for the density of states): 17 s on 16 vCPUs (AMD EPYC).", "Together these used 22 vCPU-minutes."]}}